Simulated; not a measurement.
{"formula": "TaNb6Ru5", "space_group": "Cmmm", "property": "Mössbauer parameters", "of": {"nucleus": "99Ru"}, "method": {"name": "r²SCAN", "program": "dft", "known_error": "In our tests its isomer shifts missed 11 measured ones by 0.06 mm/s on average, of a range of 1.9."}, "notes": ["The parameters are for atoms at rest. Velocities are for the γ ray of 89.4 keV. The coupling is eQVzz, for the excited level's tabulated quadrupole moment Q of +231 mb (Stone, IAEA, INDC(NDS)-0833, 2021). A site's number counts its element's sites in the structure's order.", "The hyperfine field rests on the calculated magnetic order, leaves out its orbital and dipolar parts, which can be as large, and isn't given as a value. In our tests on two oxides, with parallel spins, it was 0.9 and 2.9 times the measured one.", "The isomer shift is against Ru metal, from the density at the nucleus by a straight line that is fitted to the measured shifts of 11 sites. Four of those are complex ions, which we calculated in salts of our own choice. We haven't compared this nucleus's calculated couplings with measured ones.", "Spin–orbit coupling is left out, which can move the gradients at and beside Ta. In our tests it moved some heavy elements' by next to nothing, and Bi's in Bi₂Se₃ by over half.", "The gradients are those of the magnetic state, whose order, uneven filling of the orbitals or slight distortion can give a site a gradient or an asymmetry that the structure's symmetry forbids."], "caution": "The crystal's structure or ground state is in some doubt; see the notes after the results.", "values": {"sites": {"Ru1": {"isomer_shift_mm_per_s": 0.05, "quadrupole_coupling_mm_per_s": -0.7, "Vzz_1e21_V_per_m2": -9.02, "asymmetry": 0.11, "Vzz_axis": "along c", "contact_hyperfine_field_T": null}, "Ru2": {"isomer_shift_mm_per_s": 0.05, "quadrupole_coupling_mm_per_s": 0.34, "Vzz_1e21_V_per_m2": 4.35, "asymmetry": 0.04, "Vzz_axis": "along c", "contact_hyperfine_field_T": null}, "Ru3": {"isomer_shift_mm_per_s": -0.02, "quadrupole_coupling_mm_per_s": 0.05, "Vzz_1e21_V_per_m2": 0.66, "asymmetry": 0.53, "Vzz_axis": "along c", "contact_hyperfine_field_T": null}}, "mean_isomer_shift_mm_per_s": 0.02}, "structure": {"cell": {"a": 4.477, "b": 13.502, "c": 6.381}, "sites": [["Ta", "2a", 0, 0, 0], ["Nb", "4l", 0, 0.5, 0.2519], ["Nb", "8n", 0, 0.1654, 0.2497], ["Ru", "2d", 0, 0, 0.5], ["Ru", "4i", 0, 0.3292, 0], ["Ru", "4j", 0, 0.3316, 0.5]], "relaxed_in": "r²SCAN", "starting_structure": "a calculated one from the Alexandria database"}, "ground_state": {"method": "r²SCAN", "program": "dft", "energy_above_hull_meV_per_atom": 74, "magnetic_order": "ferromagnetic", "kind_of_order_is_decided_in_this_method": false}, "notes_on_the_results": {"notes": ["At Ru1 the calculation gives a contact hyperfine field of +1.0 T, counted as positive along the crystal's net spin moment.", "At Ru2 the calculation gives a contact hyperfine field of +0.6 T, counted as positive along the crystal's net spin moment.", "At Ru3, a coarser mesh of k-points changes the quadrupole coupling by 0.01 mm/s.", "At Ru3 the calculation gives a contact hyperfine field of −1.2 T, counted as positive along the crystal's net spin moment.", "By Löwdin's projections, Ru1's d orbitals hold 7.27 electrons, and dxy + dx²−y² − (dxz + dyz)/2 − dz² is −0.04, with z along the axis of Vzz; Ru2's d orbitals hold 7.26 electrons, and dxy + dx²−y² − (dxz + dyz)/2 − dz² is −0.01, with z along the axis of Vzz; Ru3's d orbitals hold 7.33 electrons, and dxy + dx²−y² − (dxz + dyz)/2 − dz² is +0.01, with z along the axis of Vzz. These counts move charge from anions to cations, so they compare only between sites with like neighbours, and to about 0.03 electron. A positive imbalance makes Vzz more positive, but uneven p orbitals, which aren't counted, often outweigh it.", "The remaining notes are on the crystal's structure and ground state.", "The crystal's relaxation began in space group P2/m with 12 atoms in the primitive cell, and ended within 0.03 Å of the higher symmetry of space group Cmmm.", "The magnetic order is undecided, since the lowest states are too close to rank with confidence. DFT often gives a metal weak moments that the real one lacks, so this one's may not be real.", "The moments vanish in a run with spin–orbit coupling, so the magnetic order that is given may exist only without it."]}, "run_times": {"this_property": ["r²SCAN single point with electric field gradients, 2 runs (12 atoms, spin-polarised): 32 s (480 k-points) and 2.1 min (960 k-points) on 16 vCPUs.", "r²SCAN single point (12 atoms, 480 k-points, spin-polarised): 95 s on 16 vCPUs (Intel Xeon).", "Together these used 68 vCPU-minutes."]}}